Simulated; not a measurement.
{"formula": "FeO", "space_group": "C2/m", "property": "the band gap in LAK, TASK, mTASK or HLE17, semilocal stand-ins for a hybrid", "method": {"name": "a meta-GGA made for gaps, starting from the crystal as relaxed in r²SCAN+U (U = 2.5 eV on Fe)", "program": "VASP 6.6.1", "settings": {"functional": "mTASK"}, "run_in": "mTASK", "in_general": "Each meta-GGA is self-consistent on the ground state's structure and magnetic order, without spin–orbit coupling. Against measured gaps, our mean signed errors for s–p semiconductors and for insulators over 4.5 eV were: TASK +0.1 and −0.5 eV, mTASK +0.4 and +0.5, LAK −0.2 and −2.4, HLE17 −0.3 and −1.7, and r²SCAN −0.6 and −2.5. All were low for oxides with empty d shells, and TASK averaged −0.7 in oxides and fluorides. VASP gives the levels, and our own scripts find the band edges. Any check in GPAW calls Libxc through a wrapper of our own for LAK and HLE17, and makes some of its PAW files afresh.", "caveats": ["Real wüstite lacks some of its Fe. This is ideal FeO, starting from the slightly rhombohedral cell that was measured at 10 K."]}, "structure": {"cell": {"a": 5.113, "b": 3.202, "c": 3.185, "beta": 127.23}, "sites": [["Fe", "2a", 0, 0, 0], ["O", "2d", 0, 0.5, 0.5]], "relaxed_in": "r²SCAN+U (U = 2.5 eV on Fe)", "starting_structure": "a measured one from the Crystallography Open Database"}, "values": {"band_gap_in_mTASK_in_eV": 0.98, "excess_of_the_least_direct_gap_over_the_band_gap_in_mTASK_in_eV": 0.37}, "notes_on_the_results": {"notes": ["Band gap in mTASK, by VASP, on the structure and in the magnetic order that r²SCAN+U gave: 0.98 eV, indirect. The least direct gap is 1.35 eV. That is in the zone of the magnetic cell, which is twice as large as the crystal's primitive cell and folds its bands. It has no U, but was started by a run in r²SCAN with one, in the ground state's filling of the d orbitals, and kept that filling.", "Band gap in r²SCAN+U itself, by our DFT code in the ground state: 1.77 eV, indirect.", "Moments within atomic spheres in mTASK: Fe 3.44 μB (r²SCAN+U has 3.37)."]}, "run_times": {"this_calculation": ["VASP, mTASK ground state and band-edge search, including its r²SCAN+U start (4 atoms, 240 k-points, spin-polarised): 6.6 min on 16 vCPUs (AMD EPYC)."]}}